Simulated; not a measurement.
{"subject": "A step of wet etching: the Si–Si bond of Si(SiH₃)(OH)₂–SiH₃, attacked in water by H₂O₂ with F⁻, as an oxidant, with 3 further water molecules", "context": "The cluster is a free molecule that stands for one site of silicon, with no lattice to hold it. The etchant is met in buffered HF with H₂O₂. Clusters and etchants are crossed systematically, so this needn't be a workable etch, and one step's rate isn't a film's etch rate.", "cluster_smiles": "O[Si:1](O)([SiH3])[SiH3:2]", "etchant_smiles": "[OH:3][OH:4].[F-]", "numbered_atoms": "1 is the centre, 2 leaves it, and 3 or an atom like it attacks, and parts from 4. Protons on N, O, S and halogens are free to move, so the names are of the starting forms.", "total_charge": -1, "method": {"search": "A learned potential (OrbMol-v2), with a correction for the solvent that we fitted to DFT, searched at random for the complexes, intermediates and saddles, with protons passing directly or by way of the other molecules. It kept only paths on which the named etchant breaks the named bond, though a water may bind the centre too, and which leave the cluster's other bonds whole. So an attack by another of the molecules, on another bond or on a capping group may be faster. Most of that search ran on a quicker network that we taught to copy the potential, which then refined the lowest. All structures are closed shells, so no path by way of radicals, or of the solid's own electrons and holes, was searched.", "structures_and_vibrations": "B3LYP-D4 in PySCF, in a C-PCM continuum of water with SMD's radii (but at least 2 Å for metals), then converged the lowest candidates, followed each saddle downhill to both its ends by relaxations in short steps, and gave the vibrations, by differences of its forces. Its basis is def2-SVP on H to F, and def2-TZVP on heavier atoms without the main groups' f functions, with diffuse functions on N, chalcogens and halogens. Every structure, vibration and energy here is from DFT or beyond. ", "energies": "Final energies are single points by PySCF, in the def2-TZVPD basis with density fitting, in SMD's continuum of water at 25 °C, with SMD18's radii for Br and I and at least 2 Å for each metal. Elements past Kr have def2's scalar-relativistic core potentials, and there is no other relativity, no spin–orbit coupling and no counterpoise correction. The second continuum is C-PCM, with 1.2 times the van der Waals radii (1.32 Å for H, and at least 2.4 Å for metals) and no surface tensions. The values in a vacuum are on the same structures. There most ions with two or more negative charges don't bind their last electrons, which only the basis holds in. CCSD(T) is a composite estimate of its basis limit in a vacuum, with ωB97M-V's solvation energy added: Hartree–Fock in quadruple zeta, MP2's correlation extrapolated from triple and quadruple zeta (both by PySCF), and Psi4's DLPNO-CCSD(T) less its local MP2 in triple zeta, with its normal cut-offs, but for a tight one on pairs and looser ones on triples. The bases are jun-cc-pV(n+d)Z for H, B to F and Al to Cl, cc-pwCVnZ for the d block, and aug-cc-pwCVnZ less its highest diffuse shell for the heavier p block, with core potentials from Cu on. The d block's outer cores and the heavier p block's d shells are correlated, and other cores are frozen. On 14 small reactions of ours, the local approximation was 0.014 eV (0.6% of their mean size) from canonical CCSD(T) on average, and at most 0.04 eV (3%), and bound every complex a little too weakly.", "charges_and_bond_orders": "Charges, Wiberg's bond orders (both in intrinsic atomic orbitals) and frontier levels are ωB97M-V's in SMD. Atoms are numbered by their lines in that point's own structure, and angles are in degrees.", "free_energies": "A free energy adds to each method's energy the zero-point and thermal terms of a rigid rotor and harmonic oscillator, with Grimme's free-rotor entropy for soft modes, at 1 mol/L. Each state is the lowest arrangement that was found for it, with no symmetry number or entropy of conformers, so values are for one bond. Changes of conformer and of hydrogen bonds, the moves of protons away from an intermediate's centre or within the reactants' and products' complexes, and a metal's uptake of water are all taken to be fast.", "barriers_and_rates": "The barrier is the largest rise in free energy along the path, from the separate reactants, their complex, or any intermediate that is reached before that rise's top. B3LYP-D4, with estimated thermal terms, judges which minima off the path are so reached. But where such a minimum seemed deep enough to raise the barrier, and its way in lay within about 30 kJ/mol of that top, ωB97M-V at 25 °C settles it for all methods. Every method's barrier is along the path that is lowest by ωB97M-V, which needn't be its own lowest. Rates are Eyring's, with no tunnelling or recrossing. The continuum is that of pure water at 25 °C at every temperature, which is a rough stand-in for a hot or concentrated bath, and its own entropy is counted in the energy. Bringing molecules together costs a gas's entropy here, so a barrier from the separate reactants probably grows too fast with temperature, by roughly 15 kJ/mol in 100 K, and these rates give no reliable activation energy."}, "known_errors": "These calculations missed their check against measurements, in every method. On 31 measured rates of molecules in water, ωB97M-V's barriers are 13 kJ/mol (17%) off on average, which is over a hundredfold in rate. It orders 49 of 53 clearly different pairs of molecules' rates rightly, but its differences are about as far off as the measured ones are large. Against 19 etch rates of Si, Ge and their compounds, each taken as one site's barrier, it's 27 kJ/mol (30%) off, and orders only 16 of 21 clear pairs rightly, so it doesn't predict selectivities. Its 22 activation energies are 30 kJ/mol (51%) too low on average. No molecule tested an oxidation, fluoride's attack on Si, or any bond of Si or Ge but Si–O, and nothing tested HfO₂, ZrO₂, a low-k film or any III–V compound but AlN. For Si–Si and Si–H bonds, ωB97M-V's barriers are 4 kJ/mol (5%) off on average against five etch rates of silicon, in baths with no oxidant. In our oxidations by peroxides, ωB97M-V is on average 14 kJ/mol (about 12% of the barrier) above CCSD(T) at 100 highest saddles whose O–O is over 1.7 Å, by up to 49, but on average level with it at 292 shorter ones. So a barrier with a long O–O is probably too high, and its choice between two mechanisms with unlike O–O lengths is unreliable. The products' complex is the lowest oxidised form that was found, which may lie further steps beyond the last saddle. In our own tests, three new searches in place of the one, with an earlier and less thorough way of following them up, moved 102 barriers by 4 kJ/mol (6%) on average, 13 of them by over 10, and by at most 26. Converging and vibrating the structures again in a triple-zeta basis on every atom moved 21 smaller cases' barriers by 1.2 kJ/mol (1.4%) on average, and by at most 4. The forces leave out the grid's response. Adding it, on a finer grid, moved 34 structures' free energies by 0.3 kJ/mol on average (0.4% of a typical barrier), and by at most 3.", "separate_reactants": {"about": "The zero of every level is the cluster alone at 1 mol/L, and the etchant together with its waters at 1 mol/L, each in the continuum. That leaves out the coming together of F⁻ and H₂O₂ from a dilute bath, whose free energy is −6 kJ/mol by ωB97M-V at 1 mol/L, from three waters round each. The etchant's waters are arranged as in a further search, for forms with fewer hydrogen bonds, whose softer vibrations lower the free energy. ", "cluster": {"centre": "Si2", "centre's_charge": 1.08, "centre's_neighbours": [{"atoms": "Si2–Si5", "group": "SiH₃, which leaves", "length_ang": 2.353, "bond_order": 0.93, "charge": 0.33}, {"atoms": "Si2–O1", "group": "OH", "length_ang": 1.664, "bond_order": 0.75, "charge": -0.91, "hydrogen_bonds_accepted": 0, "angle_from_the_leaving_atom": 111}, {"atoms": "Si2–O3", "group": "OH", "length_ang": 1.664, "bond_order": 0.75, "charge": -0.91, "hydrogen_bonds_accepted": 0, "angle_from_the_leaving_atom": 104}, {"atoms": "Si2–Si4", "group": "SiH₃", "length_ang": 2.353, "bond_order": 0.93, "charge": 0.33, "angle_from_the_leaving_atom": 115}], "highest_filled_eV": -9.265, "lowest_empty_eV": 0.773}, "etchant_with_its_waters": {"molecules": "H₂O₂ + F⁻ + 3 H₂O", "highest_filled_eV": -10.671, "imaginary_modes_counted_as_real_per_cm": ["10i"]}}, "mechanism": "oxidation in several steps", "lowest_path_found": [{"point": "the reactants' complex", "molecules": "Si₃H₈O₂ + H₂O₂ + F⁻ + 3 H₂O", "free_energy_at_25_C_kJ_per_mol": {"ωB97M-V": 25.5, "PBE0-D3(BJ)": 19.2, "r²SCAN-D4": 14.0, "LC-ωPBE-D3(BJ)": 30.2, "ωB97M-V in C-PCM": 14.0}, "energy_without_thermal_terms_by_ωB97M-V_kJ_per_mol": -60.1, "centre": "Si2", "centre's_charge": 1.04, "centre's_neighbours": [{"atoms": "Si2–Si5", "group": "SiH₃, which leaves", "length_ang": 2.361, "bond_order": 0.93, "charge": 0.34}, {"atoms": "Si2–O1", "group": "OH", "length_ang": 1.667, "bond_order": 0.74, "charge": -0.89, "hydrogen_bonds_accepted": 1, "angle_from_the_leaving_atom": 106}, {"atoms": "Si2–O3", "group": "OH", "length_ang": 1.655, "bond_order": 0.77, "charge": -0.91, "hydrogen_bonds_accepted": 1, "angle_from_the_leaving_atom": 112}, {"atoms": "Si2–Si4", "group": "SiH₃", "length_ang": 2.354, "bond_order": 0.93, "charge": 0.33, "angle_from_the_leaving_atom": 114}]}, {"point": "saddle 1", "what": "Between the two ends of its descents, Si2–O7 forms and H21 moves from O7 to F8.", "unstable_mode_per_cm": "105i", "that_mode_mostly_changes": ["F8–H21", "O7–H21", "Si2–O7"], "free_energy_at_25_C_kJ_per_mol": {"ωB97M-V": 66.2, "PBE0-D3(BJ)": 68.3, "r²SCAN-D4": 55.1, "LC-ωPBE-D3(BJ)": 75.5, "ωB97M-V in C-PCM": 59.4}, "energy_without_thermal_terms_by_ωB97M-V_kJ_per_mol": -11.7, "note": "By ωB97M-V, with the thermal terms, it lies under a neighbouring minimum, and so is no barrier from that side.", "centre": "Si2", "centre's_charge": 1.1, "centre's_neighbours": [{"atoms": "Si2–Si5", "group": "SiH₃, which leaves", "length_ang": 2.366, "bond_order": 0.89, "charge": 0.28}, {"atoms": "Si2–O1", "group": "OH", "length_ang": 1.748, "bond_order": 0.58, "charge": -0.95, "hydrogen_bonds_accepted": 0, "angle_from_the_leaving_atom": 95}, {"atoms": "Si2–O3", "group": "OH", "length_ang": 1.686, "bond_order": 0.71, "charge": -0.91, "hydrogen_bonds_accepted": 0, "angle_from_the_leaving_atom": 118}, {"atoms": "Si2–Si4", "group": "SiH₃", "length_ang": 2.36, "bond_order": 0.9, "charge": 0.3, "angle_from_the_leaving_atom": 121}, {"atoms": "Si2–O7", "group": "OH(O)", "length_ang": 2.058, "bond_order": 0.31, "charge": -0.43, "hydrogen_bonds_accepted": 1, "angle_from_the_leaving_atom": 85}], "other_changing_bonds": [{"atoms": "O7–H21", "length_ang": 1.176, "bond_order": 0.45}, {"atoms": "F8–H21", "length_ang": 1.172, "bond_order": 0.38}]}, {"point": "intermediate 1", "what": "an adduct", "molecules": "Si₃H₉O₄⁻ + HF + 3 H₂O", "free_energy_at_25_C_kJ_per_mol": {"ωB97M-V": 67.3, "PBE0-D3(BJ)": 66.6, "r²SCAN-D4": 56.4, "LC-ωPBE-D3(BJ)": 77.4, "ωB97M-V in C-PCM": 58.1}, "energy_without_thermal_terms_by_ωB97M-V_kJ_per_mol": -16.5, "centre": "Si2", "centre's_charge": 1.1, "centre's_neighbours": [{"atoms": "Si2–Si5", "group": "SiH₃, which leaves", "length_ang": 2.382, "bond_order": 0.87, "charge": 0.29}, {"atoms": "Si2–O1", "group": "OH", "length_ang": 1.768, "bond_order": 0.56, "charge": -0.91, "hydrogen_bonds_accepted": 1, "angle_from_the_leaving_atom": 89}, {"atoms": "Si2–O3", "group": "OH", "length_ang": 1.709, "bond_order": 0.67, "charge": -0.88, "hydrogen_bonds_accepted": 1, "angle_from_the_leaving_atom": 127}, {"atoms": "Si2–Si4", "group": "SiH₃", "length_ang": 2.358, "bond_order": 0.9, "charge": 0.28, "angle_from_the_leaving_atom": 118}, {"atoms": "Si2–O7", "group": "O(O)", "length_ang": 1.903, "bond_order": 0.44, "charge": -0.54, "hydrogen_bonds_accepted": 1, "angle_from_the_leaving_atom": 82}]}, {"point": "saddle 2", "what": "Between the two ends of its descents, Si5–O7 forms, Si2–Si5 breaks, O6–O7 breaks, H12 moves from O1 to O6 and H26 moves from F8 to O1.", "unstable_mode_per_cm": "340i", "that_mode_mostly_changes": ["O6–O7", "Si5–O7"], "free_energy_at_25_C_kJ_per_mol": {"ωB97M-V": 75.5, "PBE0-D3(BJ)": 61.2, "r²SCAN-D4": 32.5, "LC-ωPBE-D3(BJ)": 98.8, "ωB97M-V in C-PCM": 58.0}, "energy_without_thermal_terms_by_ωB97M-V_kJ_per_mol": 3.5, "centre": "Si2", "centre's_charge": 1.24, "centre's_neighbours": [{"atoms": "Si2–Si5", "group": "SiH₃, which leaves", "length_ang": 2.483, "bond_order": 0.66, "charge": 0.24}, {"atoms": "Si2–O1", "group": "OH", "length_ang": 1.777, "bond_order": 0.51, "charge": -0.83, "hydrogen_bonds_accepted": 1, "angle_from_the_leaving_atom": 163}, {"atoms": "Si2–O3", "group": "OH", "length_ang": 1.682, "bond_order": 0.69, "charge": -0.9, "hydrogen_bonds_accepted": 1, "angle_from_the_leaving_atom": 94}, {"atoms": "Si2–Si4", "group": "SiH₃", "length_ang": 2.37, "bond_order": 0.86, "charge": 0.26, "angle_from_the_leaving_atom": 94}, {"atoms": "Si2–O7", "group": "O(O)", "length_ang": 1.718, "bond_order": 0.66, "charge": -0.58, "hydrogen_bonds_accepted": 0, "angle_from_the_leaving_atom": 72}], "other_changing_bonds": [{"atoms": "O1–H26", "length_ang": 1.291, "bond_order": 0.34}, {"atoms": "Si5–O7", "length_ang": 2.551, "bond_order": 0.14}, {"atoms": "O6–O7", "length_ang": 1.596, "bond_order": 0.83}, {"atoms": "F8–H26", "length_ang": 1.071, "bond_order": 0.48}]}, {"point": "the products' complex", "molecules": "Si₃H₈O₃ + F⁻ + 4 H₂O", "free_energy_at_25_C_kJ_per_mol": {"ωB97M-V": -523.7, "PBE0-D3(BJ)": -504.4, "r²SCAN-D4": -524.5, "LC-ωPBE-D3(BJ)": -508.5, "ωB97M-V in C-PCM": -534.3}, "energy_without_thermal_terms_by_ωB97M-V_kJ_per_mol": -612.9, "centre": "Si2", "centre's_charge": 1.53, "centre's_neighbours": [{"atoms": "Si2–Si5", "group": "SiH₃(O), which leaves", "length_ang": 3.168, "bond_order": 0, "charge": 1.03}, {"atoms": "Si2–O1", "group": "OH", "length_ang": 1.651, "bond_order": 0.73, "charge": -0.92, "hydrogen_bonds_accepted": 1}, {"atoms": "Si2–O3", "group": "OH", "length_ang": 1.625, "bond_order": 0.82, "charge": -0.95, "hydrogen_bonds_accepted": 0}, {"atoms": "Si2–Si4", "group": "SiH₃", "length_ang": 2.34, "bond_order": 0.9, "charge": 0.3}, {"atoms": "Si2–O7", "group": "O(Si)", "length_ang": 1.642, "bond_order": 0.7, "charge": -1.02, "hydrogen_bonds_accepted": 0}]}], "barrier": {"at_25_C_kJ_per_mol": {"ωB97M-V": 75.5, "PBE0-D3(BJ)": 68.3, "r²SCAN-D4": 56.4, "LC-ωPBE-D3(BJ)": 98.8, "ωB97M-V in C-PCM": 59.4}, "range_over_the_methods_kJ_per_mol": 42.4, "that_range_as_percent_of_ωB97M-V's_barrier": 56, "by_ωB97M-V_it_runs": "from the separate reactants to saddle 2", "its_parts_by_ωB97M-V_kJ_per_mol": {"energy_in_a_vacuum": -72.2, "the_continuum": 75.7, "zero_point_energy": 4.1, "thermal_enthalpy": -7.5, "minus_T_times_entropy": 75.5}, "the_same_rise_by_the_structures'_B3LYP-D4_kJ_per_mol": 63.0}, "rates": [{"celsius": 25, "barrier_by_ωB97M-V_kJ_per_mol": 75.5, "log10_of_the_rate_per_second_with_1_mol_per_L_of_etchant_with_its_parts_together": {"ωB97M-V": -0.4, "PBE0-D3(BJ)": 0.8, "r²SCAN-D4": 2.9, "LC-ωPBE-D3(BJ)": -4.5, "ωB97M-V in C-PCM": 2.4}}, {"celsius": 80, "barrier_by_ωB97M-V_kJ_per_mol": 88.8, "log10_of_the_rate_per_second_with_1_mol_per_L_of_etchant_with_its_parts_together": {"ωB97M-V": -0.3, "PBE0-D3(BJ)": 0.8, "r²SCAN-D4": 2.5, "LC-ωPBE-D3(BJ)": -3.7, "ωB97M-V in C-PCM": 2.1}}], "net_reaction": {"about": "That bond's reaction with the neutral reagent, between separate molecules in the continuum with no explicit water, each at 1 mol/L but for water, which is pure. The path's own products may differ from these, as by taking up water. Against eight measured equilibria, ωB97M-V's net reactions are 28 kJ/mol (109%) too favourable for the four in which HF replaces a borate's OH, and 6 (47%) off on average for the rest.", "smiles": "OO + O[Si](O)([SiH3])[SiH3] >> O + O[Si](O)([SiH3])O[SiH3]", "free_energy_at_25_C_kJ_per_mol": {"ωB97M-V": -546.1, "PBE0-D3(BJ)": -519.1, "r²SCAN-D4": -534.9, "LC-ωPBE-D3(BJ)": -534.3, "CCSD(T)": -556.0, "ωB97M-V in C-PCM": -548.6}, "energy_without_thermal_terms_by_ωB97M-V_kJ_per_mol": -561.4}, "other_saddles_or_held_points": {"about": "These are the structures' own B3LYP-D4 energies, with no thermal terms, above the reactants' complex. None is on the paths above.", "list": [{"between": ["the reactants' complex", "the products' complex"], "is_a_saddle": true, "energy_kJ_per_mol": 83.1, "changing_bonds_ang": ["Si–Si 2.46", "Si–O 2.55", "O–O 1.66", "O–H 1.43", "F–H 1.01"]}]}, "starts_in_the_search": 7862, "series": ["Si–SiH₃, with OH or SiH₃ on the centre, in which what changes is the number of SiH₃ groups on the centre", "Si(SiH₃)–SiH₃, with H or OH on the centre, in which what changes is the number of OH groups on the centre", "Si(SiH₃)–SiH₃, with OH or F on the centre, in which what changes is the number of F groups on the centre", "M(OH)₂ with two M′H₃ groups, one of which leaves, in which what changes is the elements M and M′", "Si(SiH₃)(OH)₂–SiH₃ with each etchant"], "structures_ang": {"the separate cluster": ["O -1.272 -1.494 0.429", "Si -0.250 -0.180 0.429", "O -0.117 0.490 1.946", "Si -1.259 1.321 -1.077", "Si 1.951 -0.820 -0.104", "H -1.014 -2.288 0.924", "H -0.899 0.903 2.347", "H -2.605 1.724 -0.587", "H -0.422 2.542 -1.217", "H -1.409 0.693 -2.417", "H 2.867 0.349 -0.034", "H 1.998 -1.378 -1.482", "H 2.433 -1.861 0.844"], "the reactants' complex": ["O -1.191 0.751 -0.568", "Si -0.882 0.254 0.993", "O 0.498 -0.657 1.064", "Si -2.595 -1.181 1.733", "Si -0.686 2.234 2.263", "O 0.809 2.252 -1.657", "O 1.432 2.614 -0.405", "F 2.619 0.454 0.244", "O 2.901 -1.000 -1.901", "O -1.460 -1.295 -2.271", "O 0.695 -2.480 -1.106", "H -1.350 0.030 -1.245", "H 1.369 -0.219 0.789", "H -2.689 -2.389 0.867", "H -3.909 -0.482 1.701", "H -2.345 -1.627 3.130", "H -1.503 2.109 3.503", "H -1.179 3.419 1.514", "H 0.721 2.474 2.678", "H 0.015 1.742 -1.350", "H 1.960 1.788 -0.168", "H 3.746 -1.469 -1.842", "H 2.860 -0.428 -1.085", "H -0.660 -1.794 -1.953", "H -1.260 -1.046 -3.186", "H 1.501 -2.053 -1.484", "H 0.582 -2.002 -0.256"], "saddle 1": ["O 0.704 2.913 -2.101", "Si 0.375 1.713 -0.872", "O 1.111 2.624 0.340", "Si -1.979 1.727 -1.053", "Si 1.658 0.015 -1.906", "O -0.749 0.865 1.687", "O 0.088 0.336 0.629", "F 1.938 -0.564 1.759", "O -2.359 -1.264 2.208", "O -0.912 -2.320 0.145", "O 1.419 -3.154 1.425", "H 0.322 2.734 -2.972", "H 1.429 3.477 0.010", "H -2.586 2.843 -0.272", "H -2.655 0.468 -0.637", "H -2.366 1.967 -2.476", "H 1.672 -1.336 -1.284", "H 1.173 -0.158 -3.307", "H 3.074 0.474 -2.001", "H -1.350 0.097 1.893", "H 1.028 -0.088 1.195", "H -1.922 -1.829 1.523", "H -2.132 -1.673 3.057", "H -0.632 -1.386 0.074", "H -0.122 -2.749 0.550", "H 1.696 -2.214 1.566", "H 2.079 -3.521 0.818"], "intermediate 1": ["O -1.579 -1.566 0.658", "Si -0.272 -0.405 0.924", "O 0.861 -1.421 0.148", "Si -0.288 -0.552 3.278", "Si -1.607 1.283 -0.098", "O 2.357 0.578 1.341", "O 1.012 0.999 0.941", "F 1.269 1.060 -3.270", "O 1.737 2.281 -1.245", "O 0.525 -1.550 -2.605", "O -2.221 -1.889 -2.032", "H -1.358 -2.476 0.912", "H 1.772 -1.107 0.280", "H -1.487 0.147 3.828", "H 0.895 0.067 3.951", "H -0.369 -1.961 3.766", "H -1.322 2.666 0.380", "H -1.423 1.309 -1.577", "H -3.057 1.042 0.146", "H 2.342 0.707 2.307", "H 0.686 -1.541 -1.632", "H 1.424 1.803 -0.416", "H 1.297 3.145 -1.240", "H 0.760 -0.646 -2.893", "H -1.313 -1.762 -2.385", "H -2.085 -1.791 -1.061", "H 1.446 1.582 -2.406"], "saddle 2": ["O 1.569 -0.174 0.724", "Si 0.096 0.761 0.387", "O -0.999 -0.509 0.250", "Si 0.149 1.734 2.547", "Si -1.482 2.454 -0.514", "O 2.114 0.720 -1.616", "O 0.734 1.336 -1.101", "F 1.958 -1.990 2.183", "O -1.543 -1.209 -2.327", "O 0.931 -0.921 -3.450", "O -0.570 -2.806 1.671", "H 2.140 -0.167 -0.080", "H -0.821 -1.338 0.763", "H 0.530 0.790 3.641", "H 1.154 2.839 2.576", "H -1.153 2.347 2.938", "H -1.971 2.295 -1.918", "H -2.730 2.450 0.322", "H -0.977 3.860 -0.419", "H 1.743 0.115 -2.313", "H 0.032 -1.084 -3.063", "H -1.886 -2.115 -2.331", "H -1.394 -0.992 -1.371", "H 0.347 -2.639 1.983", "H 1.353 -1.792 -3.482", "H 1.791 -1.161 1.526", "H -1.114 -2.803 2.473"], "the products' complex": ["O -0.104 -0.352 1.287", "Si 0.140 -1.346 -0.008", "O -0.995 -1.157 -1.156", "Si 0.146 -3.598 0.626", "Si 3.128 -0.330 -0.285", "O -2.625 0.264 1.932", "O 1.628 -0.941 -0.572", "F -1.668 1.100 -2.011", "O 0.621 2.334 -1.944", "O 0.504 2.390 0.830", "O -2.307 2.341 0.215", "H -1.047 -0.210 1.584", "H -1.264 -0.236 -1.502", "H -1.155 -3.984 1.238", "H 1.218 -3.847 1.629", "H 0.391 -4.491 -0.539", "H 3.222 0.189 1.100", "H 3.391 0.767 -1.247", "H 4.131 -1.404 -0.480", "H -2.637 1.029 1.296", "H 0.657 2.383 -0.145", "H -0.241 1.842 -2.043", "H 1.294 1.753 -2.327", "H -3.273 -0.368 1.585", "H 0.385 1.445 1.059", "H -1.399 2.542 0.530", "H -2.141 1.885 -0.653"]}, "run_times": ["search by a learned potential (OrbMol-v2) plus a model of solvation (27 atoms): 839 s on 32 vCPUs (AMD EPYC).", "convergence of saddles, with the descents to their ends, by B3LYP-D4 in C-PCM water, in PySCF, 3 runs (27 atoms): 445 to 880 s each on 8 vCPUs (AMD EPYC, Intel Xeon).", "relaxation of the lowest candidates by B3LYP-D4 in C-PCM water, in PySCF, 3 runs (27 atoms): 323 to 498 s each on 8 vCPUs (AMD EPYC, Intel Xeon).", "vibrations by B3LYP-D4 in C-PCM water, in PySCF, 6 runs (14 to 27 atoms): 86 to 1,049 s each on 16 vCPUs (AMD EPYC, Intel Xeon).", "def2-TZVPD single points in PySCF, in four functionals in SMD water, and in ωB97M-V also in C-PCM and a vacuum, 11 runs (3 to 27 atoms): 18 to 1,609 s each on 4 vCPUs (AMD EPYC, Intel Xeon).", "search by a learned potential (OrbMol-v2) plus a model of solvation, 3 runs (13 to 14 atoms): 25 to 355 s each on 16 vCPUs (AMD EPYC).", "relaxation of the lowest candidates by B3LYP-D4 in C-PCM water, in PySCF, 5 runs (3 to 14 atoms): 17 to 152 s each on 4 vCPUs (AMD EPYC).", "vibrations by B3LYP-D4 in C-PCM water, in PySCF, 4 runs (3 to 14 atoms): 7 to 368 s each on 4 vCPUs (AMD EPYC).", "search by a learned potential (OrbMol-v2) plus a model of solvation, 2 runs (3 to 4 atoms): 10 to 60 s each on 4 vCPUs (AMD EPYC)."]}